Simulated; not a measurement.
{"formula": "MnIn2F6", "space_group": "P-1", "property": "altermagnetism and spin splitting", "method": {"name": "r²SCAN+U (U = 1.7 eV on Mn)", "program": "dft", "known_error": "Its classing of a given order agreed with a second analysis for all 137 antiferromagnets in our tests, so it is as sure as the calculated order and structure."}, "notes": ["These values belong to the calculated collinear order, which may well not be the real one, and another order would have others.", "The remaining notes are on the crystal's structure and ground state.", "In our tests on five chlorides and bromides, the gap in r²SCAN with a U was up to 1.5 eV too narrow. We have tested no fluoride, whose gap may be several eV too narrow.", "r²SCAN+U can choose the wrong magnetic order, or give one to a crystal that really has none."], "structure": {"cell": {"a": 4.847, "b": 4.965, "c": 5.698, "alpha": 111.42, "beta": 101.65, "gamma": 89.95}, "sites": [["Mn", "1a", 0, 0, 0], ["In", "2i", 0.4217, 0.3777, 0.6549], ["F", "2i", 0.0629, 0.5995, 0.7636], ["F", "2i", 0.241, 0.9535, 0.3482], ["F", "2i", 0.3626, 0.24, 0.952]], "relaxed_in": "r²SCAN+U (U = 1.7 eV on Mn)", "starting_structure": "a calculated one from the Alexandria database"}, "values": {"is_altermagnet": false, "largest_spin_moment_within_a_sphere_μB": 4.16}, "ground_state": {"method": "r²SCAN+U", "program": "dft", "energy_above_hull_meV_per_atom": 4, "magnetic_order": "antiferromagnetic"}, "notes_on_the_results": {"notes": ["In the calculated order, spins are parallel out to 4.85 Å, and opposed in all of the Mn–Mn pairs at 4.97 Å and in all at 5.70 Å. The real crystal's pattern can be another.", "It isn't an altermagnet, since a translation takes one spin's atoms to the other's, which makes the two spins' bands the same at every k-point. None of the orders that were searched is one."]}}